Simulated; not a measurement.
{"formula": "Sc3Hf5N8", "space_group": "R-3m", "property": "optical response and colour of a metal", "method": {"name": "r²SCAN", "program": "dft", "known_error": "In our tests on 21 metals, its reflectance near 633 nm missed the measured one by 4 percentage points in the median, but by 19 to 28 in copper, TiN and AuAl₂, and in an earlier test by 38 in VN."}, "notes": ["The spectrum is that of independent particles, without local fields or spin–orbit coupling. The free electrons' damping isn't calculated, but taken as 0.1 eV. The transitions between bands are smeared by 0.1 eV, and their lifetimes, which would smooth peaks and dips, are left out.", "A reflectance is a flat surface's at normal incidence, and the colour is that of its mirror reflection in daylight. They and ε are means over polarisations. The film is free-standing and has that mean ε, and the sunlight is AM1.5G. The sphere is far smaller than the wavelength, and a value for a range is a mean over photon energy. The dip is the lowest clear local minimum from 390 to 750 nm, and its place is only rough.", "The lowest plasmon is taken as the first energy at which ε₁ rises through zero with an ε₂ under 2, or under 5 if that zero is sharp. The strongest peak of energy loss can lie far higher."], "values": {"unscreened_plasma_energy_of_free_electrons_eV": 6.93, "least_unscreened_plasma_energy_over_polarisations_eV": 6.83, "polarisation_of_plasmon_and_onset": "none, as they are those of the mean ε", "lowest_plasmon_eV": 2.77, "interband_onset_eV": null, "width_of_clear_window_above_plasmon_eV": 0.27, "reflectance_percent": {"450 nm": 32, "550 nm": 90, "633 nm": 94, "650 nm": 94}, "permittivity_at_633_nm": {"ε1": -8.8, "ε2": 0.96}, "dip_in_reflectance": {"wavelength_nm": 430, "reflectance_percent": 1}, "interband_ε2": {"0.5 eV": 28, "0.75 eV": 6.5, "1 eV": 2.5, "1.25 eV": 1.3, "1.5 eV": 0.7, "2 eV": 0.31, "3 eV": 0.68, "5 eV": 4.1}, "plasmonic_quality_−ε1/ε2_at_633_nm": 9.1, "colour_CIELAB": {"L*": 96, "a*": -15, "b*": 45, "C*": 47}, "sunlight_absorbed_by_an_opaque_piece_percent": 17, "daylight_through_a_10_nm_film_percent": 83, "width_of_hyperbolic_range_eV": 0.0, "absorption_of_a_small_sphere_in_water_um2_per_um3": {"400 to 700 nm": 57, "700 to 1350 nm": 1.1}, "mean_interband_ε2_from_800_to_2500_nm": 5.1}, "structure": {"cell": {"a": 6.38, "c": 15.637}, "sites": [["Sc", "9d", 0.5, 0, 0.5], ["Hf", "3a", 0, 0, 0], ["Hf", "3b", 0, 0, 0.5], ["Hf", "9e", 0.5, 0, 0], ["N", "6c", 0, 0, 0.2516], ["N", "18h", 0.166, 0.834, 0.584]], "relaxed_in": "r²SCAN", "starting_structure": "a calculated one from the Alexandria database"}, "ground_state": {"method": "r²SCAN", "program": "dft", "energy_above_hull_meV_per_atom": 1, "magnetic_order": "none"}, "notes_on_the_results": {"notes": ["The free electrons' plasma energy is 6.93 eV (7.0 across c and 6.8 along c). With the transitions between bands, the lowest plasmon lies at 2.77 eV, where the mean ε₁ rises through zero and ε₂, with the free electrons' part, is 0.39.", "The mean ε₂ of the transitions between bands is already over 1 at 0.3 eV, the lowest energy that is looked at, so no onset is given. But it falls under 1 higher up. Counting only energies below 5 eV, it stays there longest from 1.35 eV, and that stretch ends at 3.04 eV. It stays under 1 from the plasmon up to 3.04 eV, which is a clear window of 0.27 eV.", "Between 0.5 and 5 eV, a small sphere of it in water absorbs with its most prominent peak at 2.37 eV, where its cross-section for each volume is 463 μm² per μm³ and ε is −3.5 + 0.53i. The sphere's plasmon needs ε₁ near −3.5 and a small ε₂."]}, "run_times": {"this_property": ["r²SCAN single point with independent-particle optics (16 atoms, 7×7×7 k-mesh, 100 empty bands): 55 min on 16 vCPUs (AMD EPYC)."]}}